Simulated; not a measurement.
{"formula": "CaYZnIn", "space_group": "P4mm", "property": "relaxed structure and formation energy", "method": {"name": "r²SCAN", "program": "dft", "known_error": "On alloys and other crystals with few anions or none in our tests, it missed measured formation enthalpies by 0.05 eV per atom and volumes by 1.5% on average. Its competing phases and elements may have used any of our builds. Put on one zero, their energies agreed within 0.13 meV per atom in nine of ten, but about one magnetic run in fifty ended in another state."}, "notes": ["A learned potential took the relaxation's first steps, and DFT finished it. No distortion of lower symmetry was looked for, except any that an order of spins or orbitals brings, so the crystal may be unstable against one.", "The hull is built from a list of measured and predicted phases of these elements, in the same method. Most of those were relaxed by a learned potential and then loosely by DFT, which in a few left the potential's cell as it was.", "In our tests the cohesive energies of 22 transition metals missed by 0.4 eV per atom on average, and a compound carries its elements' errors in proportion.", "The states at the Fermi level are averaged over about 0.1 eV.", "Our list of phases has no other structure of this formula, so none was compared."], "caution": "Some of these results are doubtful; see the notes after them.", "structure": {"cell": {"a": 3.661, "c": 7.578}, "sites": [["Ca", "1a", 0, 0, 0], ["Y", "1a", 0, 0, 0.4647], ["Zn", "1b", 0.5, 0.5, 0.2472], ["In", "1b", 0.5, 0.5, 0.7267]], "relaxed_in": "r²SCAN", "before_relaxation": {"source": "a calculated one from the Alexandria database", "space_group": "P4mm", "cell": {"a": 3.672, "c": 7.638}, "sites": [["Ca", "1a", 0, 0, 0], ["Y", "1a", 0, 0, 0.4656], ["Zn", "1b", 0.5, 0.5, 0.2468], ["In", "1b", 0.5, 0.5, 0.7274]]}}, "values": {"formation_energy_eV_per_atom": -0.468, "energy_above_hull_meV_per_atom": 40, "cohesive_energy_eV_per_atom": 2.99, "band_gap_eV": 0.0, "states_at_fermi_level_per_eV_per_atom": 0.42, "unenhanced_sommerfeld_coefficient_mJ_per_K2_per_mol_of_atoms": 1.0, "density_g_per_cm3": 5.06, "volume_Å3_per_atom": 25.39, "magnetic_order": "ferromagnetic", "kind_of_order_is_decided_in_this_method": false, "net_moment_μB_per_formula_unit": 0.21, "dimensions_of_bonding": 3, "is_polar": true, "nearest_neighbours_Å": {"Y–Zn": 3.07, "Ca–Zn": 3.2, "Y–In": 3.26}, "neighbours": {"Ca": "4 Zn at 3.20 Å, 4 In at 3.32 Å, 1 Y at 3.52 Å and 4 Ca at 3.66 Å", "Y": "4 Zn at 3.07 Å, 4 In at 3.26 Å, 1 Ca at 3.52 Å and 4 Y at 3.66 Å", "Zn": "4 Y at 3.07 Å and 4 Ca at 3.20 Å", "In": "4 Y at 3.26 Å, 4 Ca at 3.32 Å, 1 Zn at 3.63 Å and 4 In at 3.66 Å"}, "shortest_distances_of_other_pairs_Å": {"Zn–Zn": 3.66}, "lowest_mixture_of_other_formulas": [{"formula": "YZn2", "space_group": "Imma", "share_of_atoms": 0.375, "formation_energy_eV_per_atom": -0.453, "structure_is_by_analogy": true}, {"formula": "CaYIn", "space_group": "P6_3/mmc", "share_of_atoms": 0.375, "formation_energy_eV_per_atom": -0.513, "structure_is_from": "OQMD"}, {"formula": "CaIn", "space_group": "I4/mmm", "share_of_atoms": 0.25, "formation_energy_eV_per_atom": -0.586, "structure_is_from": "the Materials Project"}], "energy_above_that_mixture_meV_per_atom": 40}, "notes_on_the_results": {"notes": ["The formation energy is relative to fcc Ca, hcp Y (ferromagnetic in r²SCAN, unlike the real metal; the moments lower that metal by about 40 meV per Y atom), hcp Zn and tetragonal In.", "The magnetic order is undecided, since a rougher run with opposed spins, which are slight within the atomic spheres, ended near or below parallel spins and wasn't followed up. DFT often gives a metal weak moments that the real one lacks, so this one's may not be real."]}, "run_times": {"relaxation_and_ground_state": ["The learned potential PET-MAD, first guess at the structure, which DFT may not use (4 atoms): 11 s on 4 vCPUs (Intel Xeon).", "r²SCAN single point, 10 runs: from 9 s (4 atoms, 432 k-points, light settings) to 27 s (8 atoms, 216 k-points, spin-polarised, light settings) on 4 vCPUs (AMD EPYC), summing to 2.7 min.", "r²SCAN relaxation (4 atoms, 384 k-points, spin-polarised, 5 steps): 36 s on 4 vCPUs (AMD EPYC).", "r²SCAN relaxation, 2 runs (4 atoms, 1,944 k-points): 18 s (6 steps) and 24 s (spin-polarised, 5 steps) on 16 vCPUs (AMD EPYC).", "r²SCAN single point with band energies (4 atoms, 1,944 k-points, bands at 205 k-points, spin-polarised): 29 s on 16 vCPUs (AMD EPYC).", "Together these used 33 vCPU-minutes."]}}